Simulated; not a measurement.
{"formula": "NaHgMnCl5", "space_group": "C2/c", "property": "effective masses", "method": {"name": "r²SCAN+U+rVV10 without spin–orbit coupling or phonons, as the bare bands' conductivity masses, averaged over each edge's carriers at 300 K", "program": "The DFT code and BoltzTraP2 26.3.1"}, "notes": ["A carrier's mass is the harmonic mean over directions.", "The distance to the next band is the least at one k-point, among the states within 0.1 eV of the edge.", "Spin–orbit coupling on its heavy atoms can change the masses markedly.", "The moments are held in their order, which a real crystal may have lost at 300 K. Another order, even of nearly the same energy, can halve or double a heavy mass.", "These masses can depend strongly on the U, and with the same U two codes differed by a quarter in one of our tests. Real carriers in such a crystal may hop as small polarons, which are left out.", "The remaining notes are on the crystal's structure and ground state.", "In our tests on five chlorides and bromides, the gap in r²SCAN with a U was up to 1.5 eV too narrow.", "r²SCAN+U+rVV10 can choose the wrong magnetic order, or give one to a crystal that really has none."], "caution": "Some of these results are doubtful; see the notes after them.", "structure": {"cell": {"a": 8.479, "b": 11.522, "c": 9.094, "beta": 111.54}, "sites": [["Na", "4e", 0, 0.3613, 0.25], ["Hg", "4a", 0, 0, 0], ["Mn", "4e", 0, 0.6856, 0.25], ["Cl", "4e", 0, 0.1024, 0.25], ["Cl", "8f", 0.1558, 0.1972, 0.64], ["Cl", "8f", 0.1679, 0.4389, 0.9542]], "relaxed_in": "r²SCAN+U+rVV10 (U = 1.7 eV on Mn)", "starting_structure": "a calculated one from the Alexandria database"}, "values": {"electron_mass_mₑ": 0.64, "electron_masses_by_direction_mₑ": {"at 5° from [10−1]": 0.52, "along b": 0.71, "at 9° from [101]": 0.74}, "electron_density_of_states_mass_mₑ": 0.62, "effective_density_of_conduction_states_at_300_K_per_cm3": 1.2e+19, "distance_to_the_next_conduction_band_of_its_spin_eV": 0.42, "hole_mass_mₑ": 4.7, "hole_masses_by_direction_mₑ": {"at 5° from c": 2.3, "along b": 8.0, "at 5° from the normal to the bc plane": 11}, "hole_density_of_states_mass_mₑ": 5.6, "effective_density_of_valence_states_at_300_K_per_cm3": 3.4e+20, "distance_to_the_next_valence_band_of_its_spin_eV": 0.0}, "ground_state": {"method": "r²SCAN+U+rVV10", "program": "dft", "energy_above_hull_meV_per_atom": 80, "magnetic_order": "antiferromagnetic"}, "notes_on_the_results": {"notes": ["The magnetic cell is twice as large as the crystal's primitive cell. That folds the bands, so the next band can be the same one, brought from another wavevector."], "on_the_method": {"known_error": "We have no test on magnets or on bands as narrow as its holes', whose masses depend strongly on the functional and the U, and whose real carriers often hop as small polarons."}}, "run_times": {"this_property": ["r²SCAN+U+rVV10 single point with band energies, 8 runs (32 atoms, 48 k-points, spin-polarised): from 25 s (bands at 5 k-points) to 2.3 min (bands at 160 k-points) on 16 vCPUs (AMD EPYC), summing to 12 min.", "BoltzTraP2, band interpolation and Boltzmann transport (32 atoms, 22 bands, 436 irreducible k-points): 13 s on 4 vCPUs (AMD EPYC).", "Together these used 3.2 vCPU-hours."]}}